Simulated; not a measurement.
{"formula": "ZnCoPu2O8", "space_group": "Cmmm", "property": "altermagnetism and spin splitting", "method": {"name": "r²SCAN+U (U = 2.3 eV on Co and 1 eV on Pu)", "program": "dft", "known_error": "Its classing of a given order agreed with a second analysis for all 137 antiferromagnets in our tests, so it is as sure as the calculated order and structure."}, "notes": ["These values belong to the calculated collinear order, which may well not be the real one, and another order would have others.", "In the calculated order, spins are parallel out to 3.50 Å, and opposed in half of the Co–Pu pairs at 3.68 Å and in all of the Co–Co pairs at 4.58 Å. The real crystal's pattern can be another.", "The values leave out spin–orbit coupling.", "The remaining notes are on the crystal's structure and ground state.", "The moments on plutonium are the spins alone, without the orbital moment, which opposes the spin and is usually as large or larger. The real moments on plutonium, and their order, may be quite different, or they may vanish.", "In our tests on oxides, the gap in r²SCAN with a U missed measured ones by 0.5 eV on average, and was about as often too wide as too narrow.", "r²SCAN+U can choose the wrong magnetic order, or give one to a crystal that really has none."], "caution": "The crystal's structure or ground state is in some doubt; see the notes after the results.", "values": {"is_altermagnet": false, "largest_spin_moment_within_a_sphere_μB": 2.51}, "structure": {"cell": {"a": 6.49, "b": 6.47, "c": 6.991}, "sites": [["Zn", "2a", 0, 0, 0], ["Co", "2d", 0, 0, 0.5], ["Pu", "4l", 0, 0.5, 0.2505], ["O", "4i", 0, 0.2987, 0], ["O", "4j", 0, 0.2993, 0.5], ["O", "8o", 0.2081, 0, 0.2531]], "relaxed_in": "r²SCAN+U (U = 2.3 eV on Co and 1 eV on Pu)", "starting_structure": "a calculated one from the Alexandria database"}, "ground_state": {"method": "r²SCAN+U", "program": "dft", "energy_above_hull_meV_per_atom": 166, "magnetic_order": "antiferromagnetic"}, "notes_on_the_results": {"notes": ["It isn't an altermagnet, since a translation takes one spin's atoms to the other's, which makes the two spins' bands the same at every k-point. None of the orders that were searched is one.", "The remaining notes are on the crystal's structure and ground state.", "An order of the f orbitals strains the crystal by up to 0.9% and shifts atoms by up to 0.06 Å, which is averaged out in the structure that is given."]}}